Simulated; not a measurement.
{"formula": "Ge4Te3Se", "space_group": "R3m", "property": "point defect", "of": {"defect": "Se on Te's site"}, "method": {"name": "HSE06 supercell at one k-point, with the atoms held where r²SCAN+rVV10 left them after a search in PBEsol, and corrected for its size", "program": "VASP 6.6.1, with our DFT code for the band gap and the permittivities, and pydefect 0.10.1 for the correction", "known_error": "This sort of defect wasn't checked systematically, but donors' levels deeper than 0.1 eV were 0.3 eV from measured ones on average, and anion vacancies' 0.5 eV."}, "notes": ["An electron that might trap itself beside it wasn't sought. Only the nearest neighbours are listed, so longer bonds may be left out.", "The remaining notes are on the crystal's structure and ground state.", "The ground state's two gaps alone don't show whether spin–orbit coupling has inverted the bands."], "caution": "Some of these results are doubtful; see the notes after them.", "structure": {"cell": {"a": 8.236, "c": 10.785}, "sites": [["Ge", "3a", 0, 0, 0], ["Ge", "9b", 0.1575, 0.8425, 0.3335], ["Te", "9b", 0.1664, 0.8336, 0.802], ["Se", "3a", 0, 0, 0.4559]], "relaxed_in": "r²SCAN+rVV10", "starting_structure": "an ordered model of a disordered alloy, made by putting other elements into a structure from the Materials Project or the Crystallography Open Database and relaxing it with the learned potential PET-OMat"}, "values": {"host_band_gap_eV": 0.48, "stable_charges": [0], "transition_levels": []}, "ground_state": {"method": "r²SCAN+rVV10", "program": "our DFT code", "energy_above_hull_meV_per_atom": 47, "magnetic_order": "none"}, "notes_on_the_results": {"notes": ["Charges from +2 to −2 were calculated, in a supercell of 48 atoms whose images lie 10.2 Å apart. There, at one mean-value k-point, away from Γ, VASP relaxed 14 defect structures with PBEsol, and then, with r²SCAN+rVV10, the best at each charge that the defect held. A relaxation stops, often at its first step in the second functional, once it is predicted to gain under 4 meV more in the first or 8 meV in the second, and that gain is counted. One that runs out of steps may have up to 50 meV left. The size correction (after Kumagai and Oba) uses a static permittivity of 38 to 106 by axis, from our DFT code's perturbation theory with r²SCAN. That functional gives this crystal a direct gap of only 0.35 eV, so the permittivity is a rough one, from a coarse k-mesh that avoids the points of high symmetry.", "VASP then ran HSE06 on three of the defect's structures and on the perfect cell, with the atoms held. Those are the states that were stable in r²SCAN or might become so, and the hybrid hasn't tested any other charge. The valence-band top is the perfect cell's highest level, moved by r²SCAN's step from its k-point to the true top, and the gap of 0.5 eV is HSE06's by our DFT code. These values leave out spin–orbit coupling, which narrows the ground state's gap by 0.06 eV.", "The defect is neutral at every Fermi level, with no level found in the gap. No positive state was found to be stable in the gap. No negative state was found to be stable in the gap (though the crossing (0/−2) lies only 0.07 eV inside the conduction band).", "Counting from the valence-band top, the study from r²SCAN+rVV10's energies, in the same gap, has no level in the gap.", "At a charge of 0, it has 5 Ge at 2.56 to 3.33 Å, where Te had 6 Ge at 2.79 to 3.19 Å.", "The remaining notes are on the crystal's structure and ground state.", "In r²SCAN+rVV10, a gap as narrow as this crystal's is often half the real one, or less."]}, "run_times": {"this_property": ["Our DFT code, r²SCAN single point, 2 runs (8 atoms): 6 s (54 k-points) and 7 s (196 k-points) on 4 vCPUs (AMD EPYC).", "Our DFT code, r²SCAN single point with band energies, 4 runs (8 atoms, 108 k-points): from 9 s (bands at 28 k-points) to 20 s (bands at 101 k-points) on 4 vCPUs (AMD EPYC), summing to 49 s.", "Our DFT code, HSE06 single point with band energies (8 atoms, 80 k-points, bands at 3 k-points): 69 s on 16 vCPUs (AMD EPYC).", "Our DFT code, r²SCAN DFPT permittivity and Born charges with their ground state (8 atoms, 50 k-points): 2.4 min on 4 vCPUs (AMD EPYC).", "Our DFT code, r²SCAN DFPT Γ-point phonons with their ground state (8 atoms, 50 k-points): 22 s on 16 vCPUs (AMD EPYC).", "pydefect, finite-size charge corrections, 17 runs: 2 to 3 s each on 4 vCPUs, summing to 41 s.", "Its runs, timed or not, include those on the perfect crystal, and the semilocal search for the defect's structures."]}}